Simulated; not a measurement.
{"formula": "Cs2ZnZr2F12·6H2O", "space_group": "P2_1/c", "property": "band gap", "method": {"name": "HSE06, without phonons or spin–orbit coupling, but for the values that name the coupling", "program": "dft"}, "structure": {"cell": {"a": 6.927, "b": 10.362, "c": 13.235, "beta": 115.96}, "sites": [["Cs", "4e", 0.4186, 0.2109, 0.4295], ["Zn", "2a", 0, 0, 0], ["Zr", "4e", 0.1734, 0.0157, 0.6501], ["O", "4e", 0.0753, 0.6211, 0.6389], ["O", "4e", 0.1538, 0.6212, 0.4299], ["O", "4e", 0.2872, 0.1047, 0.083], ["H", "4e", 0.0533, 0.6857, 0.3808], ["H", "4e", 0.1071, 0.5787, 0.7102], ["H", "4e", 0.1651, 0.6987, 0.6562], ["H", "4e", 0.2093, 0.5719, 0.3852], ["H", "4e", 0.2783, 0.1733, 0.1314], ["H", "4e", 0.4212, 0.0578, 0.1256], ["F", "4e", 0.0164, 0.6126, 0.0085], ["F", "4e", 0.0898, 0.007, 0.3232], ["F", "4e", 0.1664, 0.211, 0.686], ["F", "4e", 0.3028, 0.6636, 0.1997], ["F", "4e", 0.3396, 0.0242, 0.8243], ["F", "4e", 0.4228, 0.0525, 0.6188]], "relaxed_in": "r²SCAN", "starting_structure": "a measured one from the Crystallography Open Database"}, "values": {"band_gap_eV": 7.68, "gap_type": "direct", "valence_top_at": "Γ", "conduction_bottom_at": "Γ", "least_direct_gap_eV": 7.68, "band_gap_with_spin_orbit_eV": 7.67}, "ground_state": {"method": "r²SCAN", "program": "dft", "energy_above_hull_meV_per_atom": 0, "band_gap_eV": 6.13, "magnetic_order": "none"}, "notes_on_the_results": {"notes": ["The gap with spin–orbit coupling is HSE06's, less the 0.01 eV that the coupling takes from the gap in r²SCAN on this structure."], "on_the_method": {"known_error": "In our tests on 19 crystals other than halides to which it gave over 6 eV, HSE06 missed the measured gap, mostly an edge of absorption, by 0.65 eV on average, and was usually too narrow."}}, "run_times": {"this_property": ["HSE06 single point with band energies (70 atoms, 12 k-points, bands at 6 k-points): 55 s on 32 vCPUs (AMD EPYC).", "r²SCAN+SOC single point with band energies (70 atoms, 12 k-points, with a search for the band edges over many further k-points): 60 s on 16 vCPUs (AMD EPYC).", "Together these used 45 vCPU-minutes.", "Of these, the runs added for a study of the band edges with spin–orbit coupling (methods run: r²SCAN+SOC) used 16 vCPU-minutes.", "A calculation may also rest on runs that weren't added for it."]}}